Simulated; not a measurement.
{"film": "Rh", "face": "Rh(111)", "precursor": "Rh(CH2CHCH2)3", "co_reactants": ["HCOOH"], "about": "A calculated cycle of thermal atomic layer deposition (ALD), in growth on one face of the film itself, so it says nothing of nucleation on another material. Its values are calculated, and use a measurement only where they say so. The precursor and the process may never have been tried, and volatility wasn't calculated. * marks an adsorbed species, (g) a gas and (s) a solid. Formulas show which atoms are joined, and no multiple bonds.", "caveat": "In rev-vdW-DF2's tests of this slab with Cl, CO and an adatom, a finer k-mesh than the energies' moved an energy of adsorption by up to 0.01 eV (0.6%), a wider cell (where the site was the same) by 0.04 eV (2.1%), and more held layers by 0.06 eV (3.0%), where the percentages are of those energies' mean size. The clean slab has no moment in rev-vdW-DF2, but r²SCAN+rVV10 has a magnetic state that is 3 meV an atom lower, which isn't used.", "series": ["Thermal ALD on Rh(111) with HCOOH, in which the metal's precursor changes", "Thermal ALD on Rh(111) from Rh(CH2CHCH2)3, in which the co-reactant changes", "Thermal ALD from Rh(CH2CHCH2)3 and HCOOH, in which the film or its face changes"], "conditions": "Rh(CH2CHCH2)3 at 10 Pa for 2 s, then HCOOH at 100 Pa for 10 s, each followed by 5 s in vacuum.", "method": {"slab": "The slab was cut from the crystal at rev-vdW-DF2's lattice (a = 3.811 Å), and is 6.6 Å thick, with its lowest 50% of atoms held.", "dft": "Plane-wave PAW DFT in our DFT code. Each adsorbed fragment and each step was calculated alone on a slab about 11 to 14 Å wide. Learned potentials proposed poses and paths, and rev-vdW-DF2 gave the structures and the adsorbates' harmonic vibrations. r²SCAN+rVV10, optB88-vdW and RPBE are single points on those. optB88-vdW is close kin to rev-vdW-DF2, so their agreement shows little. RPBE has no dispersion, and can leave a molecule unbound on those structures, which acts as a false barrier to its landing, so its kinetics means little for bulky precursors.", "network": "The steps were listed by rule: the loss of each ligand, the scissions of small fragments, chosen transfers of H and of ligands, and the ways to volatile products. A step outside that list may be faster. A metal complex or silane that any of our cycles doses is taken only in the pose in which it lands, even where a step makes it on the face. Some have a form that is lower by 0.2 to about 2 eV, so such a step can be far too slow. A larger ligand breaks down only by the one or two routes that a rough search with the learned potential PET-MAD found easiest, and takes H in one order. That choice matters: for one Ru precursor, adding other cycles' carbon fragments cut the growth 7 to 600 times, and the precursor's own deposition thousands of times.", "rates": "Harmonic transition-state theory, on the adsorbates' own modes less a saddle's lowest, with those under 50 cm⁻¹ raised to that, and ideal gases with their full entropy. There's no tunnelling, and equivalent paths count once. Diffusion and a molecule's landing in its adsorbed state are assumed to have no barrier. An atom joins or leaves a solid, with no barrier, as a bare adatom. On a flat face a lone one usually lies well above the solid, so the last ligand may leave more easily at a real step or island. A metal atom can also do so with one of the face's O, as at a kink, and in a further run with one halogen. Either can give etching, which may or may not be real. Where DFT's layers of a compound film's own elements, or of Al or Zn, gather into islands, atoms also pass straight between those and the solids, which can speed etching as well as growth, though a step's values are a lone adatom's. Other atoms first have to leave theirs.", "simulation": "Our own mean-field rate equations, with 15 sites a nm² and nothing fitted to measurements, ran from the clean face for up to 100 cycles. Residues can go on building up for thousands, so even a growth that isn't marked as still changing may later fall, or stop. By-products never return, one with a metal, Si or B but no C or H leaves no faster than its vapour pressure in that functional allows (where it isn't also a reactant, and the calculated solids and 100 Pa of O2 can make it up; RPBE's is often many powers of ten above the others', and can give false etching), and the face keeps its structure. In a cycle, residues stay on top and block the face, and a solid that their chemical potentials favour is only noted. The precursor was also run by itself, on the steps that all its cycles on this face share, and once more with its metal's carbides, nitrides, oxides and phosphides free to grow and one atomic layer of the film within reach. Any carbon of its own can also become graphite, with no barrier, in a third such run, and in no other. In those three its own O, and its N except on a nitride, are crowded as its other fragments are. No other solid has a surface of its own, so the model can miss the growth of an oxide that ends a real window. The cycles ended sooner only where they repeated exactly, or were very slow to integrate. Any others are marked as still changing if their deposit varied by over 5% plus 0.005 atoms a nm² in the last 30, unless they swing. A swing's mean can depend on the time steps. Bare foreign adatoms that are under 1e-20 a site name no solid, unless the face also holds islands of them, or bare carbon chains.", "crowding": "A fragment's binding weakens as in DFT's layers of it, or of one with the same two or more atoms other than H, and steeply beyond the densest, which a small cell can make too sharp for a large ligand. Any other, and NH3, is raised by the layer's spreading pressure times its van der Waals footprint, and if it's volatile by at most its binding. Any attraction in DFT's layers is left out, unless single atoms gather into islands. A gas with a calculated vapour pressure counts as volatile above 1e-4 Pa, a sharp switch that can itself start or stop the growth. Only this cycle's own layers lend their curves, so another cycle on this face may crowd the same fragment differently. A molecule that may lie on top of the layer takes almost no room, so one that evaporates slowly can pile up past a layer. A metal complex's saddle is raised as its reactants are, and any other by the mean of its two sides. There are no hydrogen bonds between unlike species, so NH3 and H2O are hindered too much. In 5678 of our rev-vdW-DF2 calculations of a fragment or a saddle in a layer of another, made after this rule was chosen, the mean rise was 0.52 eV, and 0.80 eV by this rule, whose mean error was 0.50 eV (77% of the rises' mean size). 40% of those layers were of O, CO, Cl or F, and 75% on pure metals. A full layer can jam, since a step's products need their whole size in it, which can give a false lack of growth. Growth can be very sensitive to those sizes: making one residue 7% smaller cut one cycle's a hundredfold, and giving fragments that differ only in H their own sizes, in place of one, moved some onsets by over 200 K, in several functionals alike. The model also assumes that H crowds only H, that bare metal atoms crowd only each other, that a co-reactant's own O, N, halogen, Si, B, Al or Zn species crowd only each other (but for O beside a halide or oxide precursor), and that all the rest crowd each other. In DFT's layers those groups do crowd each other. The assumption stands in for a real layer's defects and for reactions on top of it, so the groups' amounts can add up to more than a real face holds. One further run has a single group. Where a layer was calculated in two cells, and its lone fragment binds more strongly in the wider one than in the narrower, that gain is left out, as is any smaller repulsion."}, "checks_against_measurements": ["This model missed our pass mark against published processes (70% of each outcome right, and temperatures within 50 K, better than guessing their median and 75% in order). So did an earlier version, whose cases guided its changes. It ran at its own doses, on flat faces, and is fitted to no case, but wasn't built blind to any. Growth counted, self-limited or not, at any temperature that the paper tried, unless one foreign solid stayed favoured. The figures are rev-vdW-DF2's. Its new cases are too few for a pass. Of 6 processes that grew the metal, it grew it in 3, but all of those are just old cases with one more dose. In 6 that grew an oxide or a nitride, it grew no metal, but nothing else either. For 7 precursors, its temperatures of decomposition were a mean 219 K from the published ones (42% of the absolute temperature; +162 K with its sign), or 120 K (23%; +40 K) if their carbon can become graphite, against 85 K for guessing their median. Many of the published ones are only upper bounds, and one is disputed. On the old cases, which are no test of the changes, it grew the metal in 19 of the 24 that did (RPBE in 4, and rev-vdW-DF2 in 2 if every adsorbate crowds every other), and wrongly in 3 of the 11 that didn't. It was off by 78 K (16%; +58 K) in 18 lowest reported temperatures of growth, against 47 K for guessing, and by 267 K (50%; +255 K) in 8 of decomposition, or 126 K (24%; +37 K) with graphite, against 86 K. Temperatures outside 50 to 650 °C count as those ends, and without graphite 9 of the 15 precursors didn't decompose below 650 °C. Most of the processes that grew the metal burn the ligands of Ru, Rh or Ir, and none confirms the model's growth from a chloride, or of a silicide or an aluminide.", "Against the tabulated enthalpies of 26 whole reactions of 12 precursors (halides, carbonyls and RuO₄), for each molecule of precursor, the mean absolute error was 1.57 eV (47% of the mean size) in rev-vdW-DF2, 1.59 (47%) in r²SCAN+rVV10, 1.94 (57%) in optB88-vdW and 1.76 (52%) in RPBE. Every one was too far uphill in every method, so the methods' spread doesn't show this error. VASP repeated three of them in all but RPBE, and was a further 0.05 to 0.36 eV uphill (2% to 13% of the error). In rev-vdW-DF2, 93 differences between them of over 0.3 eV (5.1 on average) were 15% off, and 95% had the right sign. So rev-vdW-DF2 missed our pass mark (0.5 eV and 15%). For 3 that burn two precursors' ligands, the mean absolute error was 5.53 eV (8.9% of the mean size) in rev-vdW-DF2, 4.46 (7.1%) in r²SCAN+rVV10, 5.67 (9.1%) in optB88-vdW and 4.88 (7.8%) in RPBE. So rev-vdW-DF2 missed our pass mark (the same).", "Against 15 barriers of small molecules on Ru, Rh, Ir and NiAl, derived from measurements (three are those of functionals that match molecular beams, one of them RPBE), the mean absolute error was 0.41 eV (46% of the mean size) in rev-vdW-DF2, 0.50 (55%) in r²SCAN+rVV10, 0.35 (39%) in optB88-vdW and 0.16 (18%) in RPBE. On average rev-vdW-DF2 put the 7 from the gas 0.56 eV (77%) too low, the 5 splittings on the surface 0.29 eV (31%) too low and the 3 recombinations 0.28 eV (22%) too high. In rev-vdW-DF2, 29 differences between them of over 0.2 eV (0.87 on average) were 58% off, and 86% had the right sign. So rev-vdW-DF2 missed our pass mark (0.2 eV and 25%, with differences under 50% off and 85% right in sign). RPBE met it. Trends between faces are barely tested. No measured case had a halogen, a precursor or a large ligand, or was on Mo or a silicide.", "Against 9 binding energies of H, O and small molecules on Ru, Rh and Ir, derived from measurements, the mean absolute error was 0.33 eV (29% of the mean size) in rev-vdW-DF2, 0.49 (43%) in r²SCAN+rVV10, 0.33 (29%) in optB88-vdW and 0.29 (25%) in RPBE. In rev-vdW-DF2, all of them were too strong. RPBE's error is mostly that of NH₃ and two alkanes, which it binds too weakly or not at all. In rev-vdW-DF2, 7 differences between them of over 0.2 eV (0.61 on average) were 25% off, and 100% had the right sign. So rev-vdW-DF2 missed our pass mark (0.2 eV and 25%, with differences under 50% off and 85% right in sign). Trends between faces are barely tested. No measured case had a halogen, a precursor or a large ligand, or was on Mo or a compound."], "this_network": {"fragments": 49, "steps": {"with a saddle": 81, "with an estimated top": 1}, "layers": 12}, "how_steps_are_given": "Each functional's list is the reaction energy and the barrier (electronic, in eV), and log10 of the rate constant per second at 200, 300 and 400 °C. All are for the bare face, and count from reactants that lie apart, so crowding changes them. A rate is the constant times each reactant's coverage, and a landing's is for one site at its dose's pressure. The bonds and the prefactor are rev-vdW-DF2's, and the prefactor goes with the electronic barrier at 300 °C. The lists of fastest steps rank only scissions, chosen transfers and desorption, and not additions or most other reverse steps, which may be faster.", "cycle": {"simulation": "rev-vdW-DF2's at 375 °C", "outcome": "self-limited growth, with solid C favoured", "its last cycle's balance for each Rh atom, to two figures, without traces but with side reactions, which an endless supply of gas can make huge": "Rh(CH2CHCH2)3(g) + 140000 HCOOH(g) → Rh(s) + 0.32 C2H4(g) + 140000 CO2(g) + 0.98 C2H2(g) + 1800 CO(g) + 140000 H2(g) + 1800 H2O(g)", "route": "One closed route along that cycle's net flows, for one unit of Rh. Others run beside it, so its net reaction needn't be the balance.", "net": {"reaction": "Rh(CH2CHCH2)3(g) + 9 HCOOH(g) → Rh(s) + 18 CO(g) + 33/2 H2(g)", "electronic energy, and free energy at 200, 300 and 400 °C with each gas at 1 bar, in eV": {"rev-vdW-DF2": [21.38, 1.24, -2.1, -5.47], "r²SCAN+rVV10": [23.5, 3.35, 0.01, -3.35], "optB88-vdW": [19.85, -0.29, -3.63, -6.99], "RPBE": [18.21, -1.94, -5.28, -8.64]}, "agreement": "The functionals disagree on the sign at 300 °C, where they differ by up to 5.29 eV, or 192% of its mean size.", "by_other_methods": {"about": "Enthalpy at 298 K, partly from measurement. The gases and the solid's free atoms are in each method, in Gaussians, with rev-vdW-DF2's vibrations. The atoms condense by their elements' measured enthalpies of sublimation (CRC Handbook, 2000), and a compound forms from its elements in rev-vdW-DF2. It has no spin–orbit coupling, whose lowering of a heavy atom would put deposition further downhill. No rate or simulation uses it. Against the tabulated enthalpies of 12 reductions of gaseous halides and oxides by H₂, the mean absolute error was 0.46 eV (20% of the mean size) in ωB97M-V, 0.55 (23%) in ωB97M(2) and 0.35 (15%) in CCSD(T). So ωB97M-V missed our pass mark (0.5 eV and 15%). On the 26 reactions by which the slabs' methods were checked, the mean absolute error was 0.72 eV (21% of the mean size) in ωB97M-V, 0.85 (25%) in ωB97M(2) and 0.32 (9.4%) in CCSD(T). On the 3 that burn ligands, the mean absolute error was 1.68 eV (2.7% of the mean size) in ωB97M-V, 1.68 (2.7%) in ωB97M(2) and 0.32 (2.1%) in CCSD(T) (on the 1 that gave a value). No scored case had Rh or Ir.", "enthalpy_at_25_°C_eV": {"CCSD(T)": 11.71, "ωB97M-V": 12.59, "ωB97M(2)": 12.64}}}, "doses": [{"dose": "Rh(CH2CHCH2)3", "sum": "Rh(CH2CHCH2)3(g) → Rh(s) + 3 CCHC* + 6 H2(g)", "steps": [{"step": "Rh(CH2CHCH2)3(g) → Rh(CH2CHCH2)3*", "rev-vdW-DF2": [-2.86, 0.0, 3.7, 3.7, 3.7], "r²SCAN+rVV10": [-3.39, 0.0, 3.7, 3.7, 3.7], "optB88-vdW": [-2.84, 0.0, 3.7, 3.7, 3.7], "RPBE": [-0.22, 0.0, 0.7, 0.2, -0.1]}, {"step": "Rh(CH2CHCH2)3* → Rh(CH2CHCH2)2* + CH2CHCH2*", "rev-vdW-DF2": [-0.93, 0.0, 13.0, 13.1, 13.1], "r²SCAN+rVV10": [-1.04, 0.0, 13.0, 13.1, 13.1], "optB88-vdW": [-0.96, 0.02, 13.0, 13.1, 13.1], "RPBE": [-1.23, 0.0, 13.0, 13.1, 13.1], "bonds_at_the_saddle": "Rh–C 2.63 Å", "log10_prefactor": 13.1}, {"step": "Rh(CH2CHCH2)2* → Rh(CH2CHCH2)(CH2CHCH)* + H*", "rev-vdW-DF2": [-0.5, 0.34, 9.9, 10.4, 10.7], "r²SCAN+rVV10": [-0.62, 0.27, 10.7, 11.0, 11.3], "optB88-vdW": [-0.41, 0.45, 8.8, 9.4, 9.9], "RPBE": [-0.34, 0.49, 8.4, 9.1, 9.6], "bonds_at_the_saddle": "C–H 1.39 Å", "log10_prefactor": 13.4}, {"step": "Rh(CH2CHCH2)(CH2CHCH)* → Rh(CH2CHCH2)* + CH2CHCH*", "rev-vdW-DF2": [0.38, 0.4, 9.1, 9.8, 10.4], "r²SCAN+rVV10": [0.45, 0.46, 8.5, 9.4, 10.0], "optB88-vdW": [0.4, 0.43, 8.8, 9.6, 10.2], "RPBE": [0.1, 0.2, 11.3, 11.6, 11.9], "bonds_at_the_saddle": "Rh–C 3.12 Å", "log10_prefactor": 13.4}, {"step": "Rh(CH2CHCH2)* → Rh* + CH2CHCH2*", "rev-vdW-DF2": [0.16, 0.38, 8.5, 9.1, 9.5], "r²SCAN+rVV10": [0.1, 0.34, 9.0, 9.5, 9.8], "optB88-vdW": [0.17, 0.41, 8.1, 8.8, 9.2], "RPBE": [0.56, 0.82, 3.8, 5.2, 6.2], "bonds_at_the_saddle": "Rh–C 2.18 Å", "log10_prefactor": 12.4}, {"step": "CH2CHCH2* → CH2CHCH* + H*", "times": "2", "rev-vdW-DF2": [0.06, 0.53, 8.2, 9.0, 9.5], "r²SCAN+rVV10": [0.0, 0.5, 8.6, 9.3, 9.8], "optB88-vdW": [0.17, 0.66, 6.9, 7.9, 8.6], "RPBE": [0.19, 0.68, 6.7, 7.7, 8.4], "bonds_at_the_saddle": "C–H 1.60 Å", "log10_prefactor": 13.7}, {"step": "CH2CHCH* → CH2CHC* + H*", "times": "3", "rev-vdW-DF2": [-0.22, 0.32, 10.7, 11.1, 11.4], "r²SCAN+rVV10": [-0.28, 0.3, 10.9, 11.3, 11.5], "optB88-vdW": [-0.15, 0.4, 9.9, 10.4, 10.8], "RPBE": [-0.17, 0.38, 10.1, 10.6, 11.0], "bonds_at_the_saddle": "C–H 1.57 Å", "log10_prefactor": 13.9}, {"step": "CH2CHC* → CHCHC* + H*", "times": "3", "rev-vdW-DF2": [0.02, 0.55, 8.4, 9.2, 9.8], "r²SCAN+rVV10": [-0.09, 0.49, 9.1, 9.8, 10.3], "optB88-vdW": [0.13, 0.66, 7.2, 8.2, 9.0], "RPBE": [0.15, 0.68, 7.0, 8.1, 8.9], "bonds_at_the_saddle": "C–H 1.58 Å", "log10_prefactor": 14.1}, {"step": "CHCHC* → CCHC* + H*", "times": "3", "rev-vdW-DF2": [0.23, 0.75, 6.4, 7.6, 8.4], "r²SCAN+rVV10": [0.19, 0.75, 6.4, 7.6, 8.4], "optB88-vdW": [0.32, 0.84, 5.5, 6.8, 7.8], "RPBE": [0.29, 0.81, 5.8, 7.1, 8.0], "bonds_at_the_saddle": "C–H 1.63 Å", "log10_prefactor": 14.2}, {"step": "2 H* → H2*, with no saddle by assumption", "times": "6", "note": "Many starts of H2* fell apart as they relaxed on the learned potential PET-MAD, so the simulation lets it split and rejoin with no saddle, beside any path that has one. DFT didn't test that.", "reaction_energy_eV": {"rev-vdW-DF2": 0.57, "r²SCAN+rVV10": 0.62, "optB88-vdW": 0.53, "RPBE": 0.53}}, {"step": "H2* → H2(g)", "times": "6", "rev-vdW-DF2": [0.47, 0.47, 9.4, 10.2, 10.7], "r²SCAN+rVV10": [0.65, 0.65, 7.4, 8.6, 9.3], "optB88-vdW": [0.39, 0.39, 10.3, 10.9, 11.3], "RPBE": [0.22, 0.22, 12.0, 12.3, 12.6], "log10_prefactor": 14.3}, {"step": "Rh* → Rh(s)", "reaction_energy_eV": {"rev-vdW-DF2": -1.55, "r²SCAN+rVV10": -1.62, "optB88-vdW": -1.47, "RPBE": -1.36}}]}, {"dose": "HCOOH", "sum": "9 HCOOH(g) + 3 CCHC* → 18 CO(g) + 21/2 H2(g)", "steps": [{"step": "HCOOH(g) → HCOOH*", "times": "9", "rev-vdW-DF2": [-0.74, 0.0, 5.1, 5.0, 5.0], "r²SCAN+rVV10": [-0.93, 0.0, 5.1, 5.0, 5.0], "optB88-vdW": [-0.77, 0.0, 5.1, 5.0, 5.0], "RPBE": [-0.09, 0.0, 2.2, 2.2, 2.2]}, {"step": "HCOOH* → HCOO* + H*", "times": "9", "rev-vdW-DF2": [-0.62, 0.4, 10.5, 11.0, 11.3], "r²SCAN+rVV10": [-0.79, 0.4, 10.6, 11.0, 11.3], "optB88-vdW": [-0.61, 0.41, 10.4, 10.9, 11.2], "RPBE": [-0.42, 0.46, 9.9, 10.4, 10.9], "bonds_at_the_saddle": "O–H 1.58 Å", "log10_prefactor": 14.5}, {"step": "CCHC* → CHC* + C*", "times": "3", "rev-vdW-DF2": [-0.02, 1.13, 2.1, 4.2, 5.6], "r²SCAN+rVV10": [-0.18, 1.13, 2.2, 4.2, 5.6], "optB88-vdW": [0.04, 1.13, 2.2, 4.2, 5.6], "RPBE": [0.07, 1.18, 1.6, 3.7, 5.2], "bonds_at_the_saddle": "C–C 2.15 Å", "log10_prefactor": 14.1}, {"step": "HCOO* → HCO* + O*", "times": "9", "rev-vdW-DF2": [0.29, 1.15, 0.7, 2.8, 4.2], "r²SCAN+rVV10": [0.28, 1.17, 0.5, 2.6, 4.1], "optB88-vdW": [0.36, 1.21, 0.2, 2.3, 3.8], "RPBE": [0.52, 1.4, -1.9, 0.6, 2.4], "bonds_at_the_saddle": "C–O 1.78 Å", "log10_prefactor": 12.9}, {"step": "C* + O* → CO*", "times": "3", "rev-vdW-DF2": [-0.96, 1.84, -6.1, -2.7, -0.3], "r²SCAN+rVV10": [-0.79, 2.03, -8.2, -4.4, -1.8], "optB88-vdW": [-1.0, 1.84, -6.1, -2.7, -0.3], "RPBE": [-1.24, 1.8, -5.7, -2.4, 0.0], "bonds_at_the_saddle": "C–O 1.86 Å", "log10_prefactor": 13.5}, {"step": "CHC* + H* → C2H2*", "times": "3", "rev-vdW-DF2": [-0.27, 0.7, 6.0, 7.3, 8.3], "r²SCAN+rVV10": [-0.17, 0.75, 5.4, 6.8, 7.8], "optB88-vdW": [-0.4, 0.7, 6.0, 7.3, 8.3], "RPBE": [-0.39, 0.7, 6.0, 7.3, 8.2], "bonds_at_the_saddle": "C–H 1.61 Å", "log10_prefactor": 13.5}, {"step": "C2H2* → 2 CH*", "times": "3", "rev-vdW-DF2": [-0.46, 0.68, 6.0, 7.1, 8.0], "r²SCAN+rVV10": [-0.57, 0.65, 6.3, 7.4, 8.2], "optB88-vdW": [-0.4, 0.73, 5.4, 6.7, 7.6], "RPBE": [-0.4, 0.72, 5.5, 6.8, 7.7], "bonds_at_the_saddle": "C–C 2.31 Å", "log10_prefactor": 13.1}, {"step": "CH* + O* → HCO*", "times": "6", "rev-vdW-DF2": [0.4, 1.68, -4.6, -1.5, 0.7], "r²SCAN+rVV10": [0.52, 1.84, -6.3, -2.9, -0.4], "optB88-vdW": [0.36, 1.69, -4.6, -1.5, 0.7], "RPBE": [0.28, 1.66, -4.4, -1.3, 0.9], "bonds_at_the_saddle": "C–O 1.81 Å", "log10_prefactor": 13.3}, {"step": "HCO* → CO* + H*", "times": "15", "rev-vdW-DF2": [-1.08, 0.34, 10.3, 10.8, 11.2], "r²SCAN+rVV10": [-1.15, 0.31, 10.7, 11.2, 11.5], "optB88-vdW": [-1.01, 0.39, 9.8, 10.4, 10.9], "RPBE": [-1.15, 0.35, 10.2, 10.8, 11.2], "bonds_at_the_saddle": "C–H 1.19 Å", "log10_prefactor": 13.9}, {"step": "CO* → CO(g)", "times": "18", "rev-vdW-DF2": [2.1, 2.1, -5.7, -1.9, 0.7], "r²SCAN+rVV10": [2.3, 2.3, -7.8, -3.7, -0.8], "optB88-vdW": [2.0, 2.0, -4.6, -1.0, 1.5], "RPBE": [1.58, 1.58, -0.2, 2.7, 4.6], "log10_prefactor": 16.6}, {"step": "2 H* → H2*", "times": "21/2", "rev-vdW-DF2": [0.57, 0.59, 7.6, 8.9, 9.8], "r²SCAN+rVV10": [0.62, 0.63, 7.1, 8.5, 9.4], "optB88-vdW": [0.53, 0.57, 8.1, 9.3, 10.1], "RPBE": [0.53, 0.55, 8.1, 9.3, 10.1], "bonds_at_the_saddle": "H–H 1.17 Å", "log10_prefactor": 14.1}, {"step": "H2* → H2(g)", "times": "21/2", "values": "as above"}]}]}, "competing_reactions": {"fastest_steps_of_each_reactant_and_ligand": {"Rh(CH2CHCH2)3*": [{"step": "Rh(CH2CHCH2)3* → Rh(CH2CHCH2)2* + CH2CHCH2*", "values": "as above"}, {"step": "Rh(CH2CHCH2)3* → Rh(CH2CHCH2)2(CH2CHCH)* + H*", "rev-vdW-DF2": [-0.78, 0.2, 11.9, 12.2, 12.3], "r²SCAN+rVV10": [-0.87, 0.2, 11.9, 12.1, 12.3], "optB88-vdW": [-0.7, 0.23, 11.5, 11.8, 12.0], "RPBE": [-0.73, 0.22, 11.7, 12.0, 12.2], "bonds_at_the_saddle": "C–H 1.56 Å", "log10_prefactor": 13.9}, {"step": "Rh(CH2CHCH2)3* + H* → Rh(CH2CHCH2)2* + CH3CHCH2*", "note": "Its top isn't a converged saddle, but is held where a learned potential's was.", "rev-vdW-DF2": [-0.54, 0.28, 11.2, 11.8, 12.2], "r²SCAN+rVV10": [-0.57, 0.31, 10.8, 11.5, 12.0], "optB88-vdW": [-0.65, 0.24, 11.6, 12.2, 12.6], "RPBE": [-1.05, 0.05, 13.0, 13.1, 13.1], "log10_prefactor": 14.3}, {"step": "Rh(CH2CHCH2)3* → Rh(CH2CHCH2)3(g)", "rev-vdW-DF2": [2.86, 2.86, -12.1, -6.6, -2.8], "r²SCAN+rVV10": [3.39, 3.39, -17.6, -11.2, -6.8], "optB88-vdW": [2.84, 2.84, -11.9, -6.5, -2.7], "RPBE": [0.22, 0.22, 13.0, 13.1, 13.1], "log10_prefactor": 18.5}], "HCOOH*": [{"step": "HCOOH* → HCOO* + H*", "values": "as above"}, {"step": "HCOOH* → HCOOH(g)", "rev-vdW-DF2": [0.74, 0.74, 9.0, 10.2, 11.1], "r²SCAN+rVV10": [0.93, 0.93, 6.9, 8.5, 9.6], "optB88-vdW": [0.77, 0.77, 8.6, 9.9, 10.8], "RPBE": [0.09, 0.09, 13.0, 13.1, 13.1], "log10_prefactor": 16.7}, {"step": "HCOOH* → COOH* + H*", "rev-vdW-DF2": [-0.59, 0.46, 8.2, 9.0, 9.6], "r²SCAN+rVV10": [-0.75, 0.41, 8.8, 9.5, 10.0], "optB88-vdW": [-0.5, 0.49, 7.8, 8.7, 9.3], "RPBE": [-0.41, 0.62, 6.5, 7.6, 8.3], "bonds_at_the_saddle": "C–H 1.15 Å", "log10_prefactor": 13.0}], "CH2CHCH2*": [{"step": "CH2CHCH2* → CH2CHCH* + H*", "values": "as above"}]}, "the_precursor_alone": {"about": "One dose and purge of the precursor on the clean face at 400 °C, in rev-vdW-DF2's simulation.", "gases_given_off_less_taken_up_per_nm2": {"H2(g)": 9.4, "C2H2(g)": 1.9, "Rh(CH2CHCH2)3(g)": -1.7}, "left_on_each_nm2": {"CCHC*": 3.6, "C2*": 0.53, "C*": 0.11}, "one_of_its_routes": "Rh(CH2CHCH2)3(g) → Rh(s) + 3 CCHC* + 6 H2(g)", "steps": [{"step": "Rh(CH2CHCH2)3(g) → Rh(CH2CHCH2)3*", "values": "as above"}, {"step": "Rh(CH2CHCH2)3* → Rh(CH2CHCH2)2* + CH2CHCH2*", "values": "as above"}, {"step": "Rh(CH2CHCH2)2* → Rh(CH2CHCH2)(CH2CHCH)* + H*", "values": "as above"}, {"step": "Rh(CH2CHCH2)(CH2CHCH)* → Rh(CH2CHCH2)* + CH2CHCH*", "values": "as above"}, {"step": "Rh(CH2CHCH2)* → Rh* + CH2CHCH2*", "values": "as above"}, {"step": "CH2CHCH2* → CH2CHCH* + H*", "times": "2", "values": "as above"}, {"step": "CH2CHCH* → CH2CHC* + H*", "times": "3", "values": "as above"}, {"step": "CH2CHC* → CHCHC* + H*", "times": "3", "values": "as above"}, {"step": "CHCHC* → CCHC* + H*", "times": "3", "values": "as above"}, {"step": "2 H* → H2*, with no saddle by assumption", "times": "6", "values": "as above"}, {"step": "H2* → H2(g)", "times": "6", "values": "as above"}, {"step": "Rh* → Rh(s)", "values": "as above"}]}, "by_thermodynamics": {"about": "Each reactant's most favourable overall reaction by itself or with the film, whatever its rate, among the calculated solids and this network's gases, by rev-vdW-DF2's free energy at 300 °C.", "Rh(CH2CHCH2)3": {"reaction": "Rh(CH2CHCH2)3(g) → Rh(s) + 21/4 C(s) + 15/4 CH4(g)", "electronic energy, and free energy at 200, 300 and 400 °C with each gas at 1 bar, in eV": {"rev-vdW-DF2": [-5.27, -6.95, -7.27, -7.58], "r²SCAN+rVV10": [-5.4, -7.09, -7.41, -7.71], "optB88-vdW": [-5.31, -6.99, -7.31, -7.62], "RPBE": [-4.77, -6.46, -6.78, -7.08]}, "agreement": "The functionals agree on the sign at 300 °C, where they differ by up to 0.63 eV, or 9% of its mean size."}, "HCOOH": {"reaction": "HCOOH(g) → 3/4 CO2(g) + 1/4 CH4(g) + 1/2 H2O(g)", "electronic energy, and free energy at 200, 300 and 400 °C with each gas at 1 bar, in eV": {"rev-vdW-DF2": [-0.48, -0.78, -0.84, -0.9], "r²SCAN+rVV10": [-0.51, -0.81, -0.87, -0.93], "optB88-vdW": [-0.5, -0.8, -0.86, -0.92], "RPBE": [-0.62, -0.92, -0.98, -1.04]}, "agreement": "The functionals agree on the sign at 300 °C, where they differ by up to 0.14 eV, or 16% of its mean size."}}, "decomposition_in_the_gas": {"method": "Single points in Gaussian bases in our DFT code, on PBE0-D3(BJ) structures, for the single steps that a search with the learned potential OrbMol-v2 found likeliest. Saddles have transition-state theory's rates, and bonds that break without one a ceiling, from rejoining at every collision. The rates are for 10 Pa of the vapour in 100 Pa of N2, and are forward ones alone, so less is lost where the products rejoin. Surfaces, chains and routes of several steps aren't counted, and can be far faster. Against 5 measured rates of silanes' and aluminium alkyls' eliminations at high pressure, the rates were off by a mean factor of 18.1 in ωB97M-V, 19.8 in PBE0-D3(BJ) and 86.0 in r²SCAN-D4. As free-energy barriers, in ωB97M-V, 8 differences between them of over 0.2 eV (0.68 on average) were 29% off, and 100% had the right sign. So ωB97M-V missed our pass mark (tenfold, with differences under 50% off and 85% right in sign). No transition metal's rate was checked, nor the slowing at low pressure. These rates aren't in the simulation.", "Rh(CH2CHCH2)3": {"fastest_at_400_°C": "Rh(CH2CHCH2)3 → Rh(CH2CHCH2)2 + CH2CHCH2", "doubts": ["Some of these results are doubtful; see the notes after them."], "log10 of a ceiling on the calculated channels' forward rate per second at 200, 300 and 400 °C": {"ωB97M-V": [-1.8, 1.6, 3.9], "PBE0-D3(BJ)": [-2.3, 1.6, 4.2], "r²SCAN-D4": [-3.0, 1.0, 3.7], "ωB97M(2)": [-7.4, -2.7, 0.6], "CCSD(T)": [-5.3, -1.0, 2.1]}, "notes_on_the_results": {"doubts": ["The total lacks Rh(CH2CHCH2)3 → RhH(CH2CHCH2)2 + CH2CCH2, which has no rate but may be faster.", "ωB97M-V's energy of Rh(CH2CHCH2)3 → Rh(CH2CHCH2)2 + CH2CHCH2 is 34 kJ/mol below CCSD(T)'s 261 (both electronic), so the main value is unsure.", "The energy of Rh(CH2CHCH2)3 → Rh(CH2CHCH2)2 + CH2CHCH2 by ωB97M(2) lies 51 kJ/mol outside the other functionals' 221 to 227 (all electronic). Either side may be wrong."]}}, "HCOOH": {"fastest_at_400_°C": "HCOOH → H2O + CO", "log10 of the calculated channels' forward rate per second at 200, 300 and 400 °C": {"ωB97M-V": [-18.4, -13.1, -9.4], "PBE0-D3(BJ)": [-18.0, -12.8, -9.1], "r²SCAN-D4": [-16.7, -11.7, -8.2], "ωB97M(2)": [-18.3, -13.0, -9.3], "CCSD(T)": [-18.4, -13.1, -9.3]}}}}, "simulated_growth": {"about": "Simulated every 25 °C. Growth is the metal's atoms a nm² in the last cycle, and counts from 0.15. It's unlimited, as in chemical vapour deposition, if it's over 30 or if a dose of the precursor by itself still deposits over a quarter as much after 200 to 1,900 s of it, on the shared steps, which lack any traps or routes that this cycle's add. That deposit may then still be changing, by tenfold or more. What one reactant deposits otherwise is named at about that share, and etching is a net loss of the metal. Such rates assume an endless supply of gas. Self-limited growth needn't be saturated, since the cycle may clear the residues that stop a reactant by itself. A window is where growth is self-limited, the metal's share of the deposit is within 9 at.% of the film's, the precursor doesn't go on depositing with its residues, and no foreign solid is named. One is named only if it's favoured at the end of every dose (in unlimited growth, of the precursor's), among the elements and the incomplete set of compounds, nearly all binary, that were calculated. The face also has to hold over one atom a nm² of each of its foreign elements, even if only in whole ligands, so a solid may be favoured within a window too. Of several, the one that gains most for each of its atoms is named, though another may be more stable. Where the cycles swing, and no solid passes that test in all of them, one that passes it in over half of them is named. Wherever growth passed those tests as self-limited, up to five cycles were also run with the precursor's dose 100 times as long, and likewise with that of any co-reactant with Al or Zn. The precursor's part of a deposit is its metal, and that co-reactant's is all the rest. Unless that part was then under 4.5 atoms a nm², or under 7.5 times the usual growth, whole runs followed with the dose 10 and 100 times as long, and one that swings gives its mean. A rise from one length to the next is steep if each usual dose's length adds over 0.15 atoms a nm², and over a quarter of the usual growth. Growth doesn't count as self-limited where that part passes 45 atoms a nm² (80 for the precursor on a metal, with a co-reactant of Si or B, or with one of Al or Zn where the precursor alone deposits under 0.15) with or after a steep rise, even if it then levels off. Where the hundredfold dose gave under 45, but over 13.5 and over 22.5 times the usual growth, a dose 1,000 times as long was run too, which counts only if its own rise is steep. All those runs start from the clean face, which a longer dose can poison sooner, so a rise can be missed. The amounts are given up to 400 °C, and not for the further runs. All four functionals put every checked deposition from a halide, a carbonyl or RuO4 too far uphill, by about half of its enthalpy's mean size, so a lack of growth, or etching, may be false even where they agree.", "doubt": "As the precursor lands, a ligand already lets go of much of its hold on the metal, so its binding includes that, and its first barriers aren't those of the whole molecule. Whether a search finds such a form is partly chance, and can make similar precursors' binding differ by over 2 eV. The precursor's carbon has no sink in the model's main runs, so any that stays shuts the face, and limits the growth by assumption. A lack of deposition by the precursor alone, or a window's upper end, is therefore no sign that it's stable. In the other limit, if its carbon can also become graphite with no barrier, which may be too easy, the precursor alone first goes on depositing at 175 °C in rev-vdW-DF2. Only bare C atoms and chains become graphite, so any other fragments can jam the face, and delay that by over 100 K. At 50 °C in optB88-vdW the cycles don't settle, but swing, and their mean is given. Such swings need the model's uniform layer, and may not be real. Whether rev-vdW-DF2 has a window rests on which adsorbates are assumed to crowd each other.", "rev-vdW-DF2": {"outcomes": {"50 to 325 °C": "no growth of Rh, with solid C favoured", "350 to 400 °C": "self-limited growth, with solid C favoured", "425 to 650 °C": "unlimited growth, with solid C favoured"}, "°C": [100, 150, 200, 250, 300, 350, 400], "Rh in a cycle": [0, 0, 0.01, 0.0053, 0.053, 0.34, 1.7], "Rh from the precursor alone, with no sink for its carbon": [0, 0, 0, 0, 0.0053, 0.045, 0.34], "Rh from the precursor alone, if its residues can form solids, and its carbon graphite, with no barrier": [0, 0, 1.4, 2.3, 20, 260, 140000], "atoms a nm² in a cycle with longer doses of Rh(CH2CHCH2)3": {"350 °C": {"times as long": [1, 10, 100], "Rh": [0.34, 0.97, 5.7]}, "375 °C": {"times as long": [1, 10, 100], "Rh": [1.2, 2.7, 16]}, "400 °C": {"times as long": [1, 10, 100, 1000], "Rh": [1.7, 5.2, 40, 390]}}, "C left in broken ligands by its first dose": [12, 12, 12, 12, 12, 12, 12], "at_325_°C_where_the_cycles_give_no_growth": {"left_on_each_nm2": {"CCHC*": 3.6, "O*": 1.3, "C*": 0.45, "C2*": 0.054}, "most_limiting_step": "C2H2* → C2H2(g), in the dose and purge of Rh(CH2CHCH2)3. Its barrier on the bare face is 2.86 eV. Made ten times faster both ways, it raises the growth a few cycles later from 0.12 to 0.78, the most of 32 tried that pile up no residue. Over the last 20 of 200 more cycles the mean growth is 0.78 with that haste, and 0.12 without."}}, "r²SCAN+rVV10": {"outcomes": {"50 to 275 °C": "no growth of Rh, with solid C favoured", "300 to 425 °C": "self-limited growth, with solid C favoured", "450 to 650 °C": "unlimited growth, with solid C favoured"}, "°C": [100, 150, 200, 250, 300, 350, 400], "Rh in a cycle": [0, 0.0074, 0, 0.013, 0.15, 0.63, 1.3], "Rh from the precursor alone, with no sink for its carbon": [0, 0, 0, 0, 0, 0.01, 0.074], "Rh from the precursor alone, if its residues can form solids, and its carbon graphite, with no barrier": [0, 0, 1.4, 1.6, 7.0, 75, 140000], "atoms a nm² in a cycle with longer doses of Rh(CH2CHCH2)3": {"400 °C": {"times as long": [1, 10, 100], "Rh": [1.3, 2.2, 10]}}, "C left in broken ligands by its first dose": [12, 12, 12, 12, 12, 12, 12], "at_275_°C_where_the_cycles_give_no_growth": {"left_on_each_nm2": {"CCHC*": 3.7, "O*": 2.2, "CH*": 0.26, "C*": 0.16}, "most_limiting_step": "HCOOH* → HCOO* + H*, in the dose and purge of HCOOH. Its barrier on the bare face is 0.40 eV. Made ten times faster both ways, it raises the growth a few cycles later from 0.047 to 0.37, the most of 33 tried that pile up no residue. Over the last 20 of 200 more cycles the mean growth is 0.37 with that haste, and 0.047 without."}}, "optB88-vdW": {"outcomes": {"50 to 250 °C": "no growth of Rh, with solid C favoured", "275 to 650 °C": "unlimited growth, with solid C favoured"}, "°C": [100, 150, 200, 250, 300, 350, 400], "Rh in a cycle": [0, 0, 0.026, 0.085, 0.7, 4.0, 7.0], "Rh from the precursor alone, with no sink for its carbon": [0, 0, 0, 0.029, 0.4, 2.7, 5.5], "Rh from the precursor alone, if its residues can form solids, and its carbon graphite, with no barrier": [0, 0.0058, 1.4, 3.6, 43, 470, 140000], "where_the_layer_swings_from_cycle_to_cycle_so_that_the_last_ones'_mean_is_given": "50 °C", "C left in broken ligands by its first dose": [12, 12, 12, 12, 12, 12, 12], "at_250_°C_where_the_cycles_give_no_growth": {"left_on_each_nm2": {"CCHC*": 3.8, "O*": 3.7, "CH*": 0.14, "C*": 0.13}, "most_limiting_step": "C2H2* → C2H2(g), in the dose and purge of Rh(CH2CHCH2)3. Its barrier on the bare face is 2.71 eV. Made ten times faster both ways, it raises the growth a few cycles later from 0.085 to 0.62, the most of 35 tried that pile up no residue. Over the last 20 of 200 more cycles the mean growth is 0.62 with that haste, and 0.085 without."}}, "RPBE": {"outcomes": {"50 to 375 °C": "no growth of Rh, with solid C favoured", "400 to 650 °C": "unlimited growth, with solid C favoured"}, "°C": [100, 150, 200, 250, 300, 350, 400], "Rh in a cycle": [0, 0, 0, 0, 0.027, 0.1, 0.17], "Rh from the precursor alone, with no sink for its carbon": [0, 0, 0, 0, 0, 0.011, 0.046], "Rh from the precursor alone, if its residues can form solids, and its carbon graphite, with no barrier": [0, 1.1, 20, 34, 22, 16, 11], "C left in broken ligands by its first dose": [9.2, 7.8, 5.4, 4.3, 4.0, 3.9, 3.8], "at_375_°C_where_the_cycles_give_no_growth": {"left_on_each_nm2": {"C*": 3.5, "C2*": 0.66, "CCHC*": 0.1}, "most_limiting_step": "Rh(CH2CHCH2)3* → Rh(CH2CHCH2)2* + CH2CHCH2*, in the dose and purge of Rh(CH2CHCH2)3. Its barrier on the bare face is 0.00 eV. Made ten times faster both ways, it raises the growth a few cycles later from 0.14 to 0.28, the most of 16 tried that pile up no residue. Over the last 20 of 200 more cycles the mean growth is 0.28 with that haste, and 0.14 without."}}, "rev-vdW-DF2, if every adsorbate crowds every other": {"50 to 325 °C": "no growth of Rh, with solid C favoured", "350 to 375 °C": "self-limited growth, with solid C favoured", "400 to 425 °C": "self-limited growth", "450 °C": "growth; the deposit rises steeply with a longer dose of Rh(CH2CHCH2)3, to several layers", "475 to 650 °C": "unlimited growth, with solid C favoured"}}, "one_simulated_cycle": {"about": "Cycle 8 of rev-vdW-DF2's simulation at 375 °C, on each nm². Only the largest amounts are given.", "doses": [{"dose": "Rh(CH2CHCH2)3", "gases_given_off_less_taken_up": {"H2(g)": 6.3, "Rh(CH2CHCH2)3(g)": -1.2, "C2H2(g)": 1.0, "CO(g)": 0.56}, "left_after_its_purge": {"CCHC*": 3.7, "C2*": 0.28, "C*": 0.13}}, {"dose": "HCOOH", "gases_given_off_less_taken_up": {"HCOOH(g)": -180000, "H2(g)": 180000, "CO2(g)": 180000, "CO(g)": 2200, "H2O(g)": 2200, "C2H4(g)": 0.4, "C2H2(g)": 0.17}, "left_after_its_purge": {"C*": 3.4, "O*": 0.57}}]}, "simulated_window_up_to_400_°C": {"rev-vdW-DF2": "none", "r²SCAN+rVV10": "none", "optB88-vdW": "none", "RPBE": "none", "agreement": "No functional has one.", "rev-vdW-DF2, if every adsorbate crowds every other": "400 °C", "self-limited growth, without the window's other conditions": {"rev-vdW-DF2": "350 to 400 °C", "r²SCAN+rVV10": "300 to 400 °C", "optB88-vdW": "none", "RPBE": "none"}}}